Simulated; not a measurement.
{"formula": "W2Co3P", "space_group": "P6_3/mmc", "property": "relaxed structure and formation energy", "method": {"name": "r²SCAN", "program": "our DFT code", "known_error": "On alloys and other crystals with few anions or none in our tests, it missed measured formation enthalpies by 0.05 eV per atom and volumes by 1.5% on average. Its competing phases and elements may have used any of our builds. Put on one zero, their energies agreed within 0.13 meV per atom in nine of ten, but about one magnetic run in fifty ended in another state."}, "notes": ["A learned potential took the relaxation's first steps, and DFT finished it. No distortion of lower symmetry was looked for, except any that an order of spins or orbitals brings, so the crystal may be unstable against one.", "The values with spin–orbit coupling rest on a further run, with no atom moved. All the others leave it out. In our tests on six compounds, our DFT code and VASP differed by 0.01 eV per atom on average in the coupling's effect on the formation energy.", "The hull is built from a list of measured and predicted phases of these elements, in the same method. Most of those were relaxed by a learned potential and then loosely by DFT, which in a few left the potential's cell as it was.", "In our tests the cohesive energies of 22 transition metals missed by 0.4 eV per atom on average, and a compound carries its elements' errors in proportion.", "The states at the Fermi level are averaged over about 0.1 eV.", "The formation energy is relative to bcc W, ferromagnetic fcc Co (lower in r²SCAN than its usual form) and black P (measured enthalpies usually start from red P or else from white P, which lies higher).", "Our list of phases has no other structure of this formula, so none was compared.", "The relaxed crystal is itself among the listed phases, one from the Materials Project.", "r²SCAN puts the magnetic metals Cr, Fe and Co too low in energy beside many of their compounds, so one that has been made can seem unstable, most of all where that element is among its competing phases. In our tests, the formation energies of CoSb, Co₂P, Zr₂Co, HfCo₂, FeGe, FeSi and Cr₃Si lay about 0.1 to 0.2 eV per atom above measured ones, but those of Pt's alloys with Cr or Fe (CrPt₃, FePt, FePt₃ and Fe₃Pt) lay about as far below."], "structure": {"cell": {"a": 4.708, "c": 7.249}, "sites": [["W", "4f", "1/3", "2/3", 0.0654], ["Co", "6h", 0.8317, 0.6634, 0.25], ["P", "2a", 0, 0, 0]], "relaxed_in": "r²SCAN", "before_relaxation": {"source": "a calculated one from the Materials Project", "space_group": "P6_3/mmc", "cell": {"a": 4.711, "c": 7.252}, "sites": [["W", "4f", "1/3", "2/3", 0.0655], ["Co", "6h", 0.8317, 0.6634, 0.25], ["P", "2a", 0, 0, 0]]}}, "values": {"formation_energy_eV_per_atom": -0.16, "energy_above_hull_meV_per_atom": 68, "cohesive_energy_eV_per_atom": 5.74, "band_gap_eV": 0.0, "states_at_fermi_level_per_eV_per_atom": 0.79, "unenhanced_sommerfeld_coefficient_mJ_per_K2_per_mol_of_atoms": 1.86, "density_g_per_cm3": 13.74, "volume_Å3_per_atom": 11.59, "magnetic_order": "none", "formation_energy_with_spin_orbit_eV_per_atom": -0.148, "band_gap_with_spin_orbit_eV": 0.0, "states_at_fermi_level_with_spin_orbit_per_eV_per_atom": 0.77, "dimensions_of_bonding": 3, "is_polar": false, "nearest_neighbours_Å": {"Co–P": 2.27, "W–Co": 2.65}, "neighbours": {"W": "9 Co (3 at 2.65 and 6 at 2.71 Å), 4 W (1 at 2.68 and 3 at 2.88 Å) and 3 P at 2.76 Å", "Co": "2 P at 2.27 Å, 4 Co (2 at 2.33 and 2 at 2.38 Å) and 6 W (2 at 2.65 and 4 at 2.71 Å)", "P": "6 Co at 2.27 Å and 6 W at 2.76 Å [PCo₆W₆ icosahedron]"}, "lowest_mixture_of_other_formulas": [{"formula": "Co2P", "space_group": "Fm-3m", "share_of_atoms": 0.5, "formation_energy_eV_per_atom": -0.455, "structure_is_by_analogy": true}, {"formula": "W", "share_of_atoms": 0.333}, {"formula": "Co", "share_of_atoms": 0.167}], "energy_above_that_mixture_meV_per_atom": 68}, "notes_on_the_results": {"notes": ["Through its 3 P, W shares edges with 3 W, and corners with 9 W (W–P–W 117 to 180°). That count leaves out Co.", "The Co₂P in the mixture lies 50 meV per atom below a measured form, which is in space group Pnma (COD 9009202).", "No lower state came from starting with parallel or opposed spins."]}, "run_times": {"relaxation_and_ground_state": ["The learned potential PET-OMat, first guess at the structure, which DFT may not use (12 atoms): 13 s on 4 vCPUs (AMD EPYC).", "Our DFT code, r²SCAN single point, 8 runs (12 atoms): from 9 s (486 k-points, light settings) to 37 s (486 k-points, spin-polarised, light settings) on 4 vCPUs, summing to 2.7 min.", "Our DFT code, r²SCAN single point, 5 runs (spin-polarised, light settings): from 14 s (12 atoms, 486 k-points) to 44 s (24 atoms, 300 k-points) on 16 vCPUs, summing to 2.1 min.", "Our DFT code, r²SCAN relaxation (12 atoms, 320 k-points, 7 steps): 10 s on 16 vCPUs (AMD EPYC).", "Our DFT code, r²SCAN single point with band energies (12 atoms, 486 k-points, bands at 138 k-points): 6 s on 16 vCPUs (AMD EPYC).", "Our DFT code, r²SCAN single point with density of states (12 atoms, 144 k-points, 1,152-point k-mesh for the density of states): 16 s on 4 vCPUs (AMD EPYC).", "Our DFT code, r²SCAN+SOC single point with density of states (12 atoms, 144 k-points, 1,152-point k-mesh for the density of states): 23 s on 16 vCPUs (AMD EPYC).", "Together these used 57 vCPU-minutes."]}}